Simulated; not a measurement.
{"material": "amorphous Zn₄₈Ge₃₀Ga₁₂W₁₀ oxide", "nominal_atomic_percent": {"Ga": 4.69, "Ge": 11.72, "O": 60.94, "W": 3.91, "Zn": 18.75}, "how_its_cells_were_made": "The learned potential PET-MAD-S 1.6 cooled 6 melts of about 100 atoms (starting temperature 2800 to 3600 K) at 62 to 80 K/ps, with its pressure corrected to DFT's, to 45% of their starting temperature, and then to 300 K in a few ps. VASP, in r²SCAN+rVV10 without spin, then relaxed each glass's atoms and volume at 0 K. Springs kept the hot anions from pairing. So fast a quench leaves more disorder than a real glass has, and the composition may really crystallise or unmix.", "cell": "Number 6 of 6. One cell's values scatter about the glass's.", "atoms_in_the_cell": {"Ga": 4, "Ge": 12, "O": 61, "W": 4, "Zn": 19}, "structure": {"method": "A learned potential's quench, last relaxed in r²SCAN+rVV10 by our DFT code.", "cubic_cell_side_angstrom": 10.951, "positions_angstrom": {"Ga": [[1.72, 3.33, 10.0], [9.2, 6.36, 3.93], [10.43, 9.24, 5.38], [10.7, 2.6, 7.49]], "Ge": [[1.67, 1.41, 1.66], [6.49, 6.86, 5.18], [10.12, 5.96, 6.6], [9.62, 10.6, 7.98], [8.12, 8.93, 0.48], [2.92, 9.52, 0.37], [5.85, 2.23, 1.63], [9.88, 6.92, 9.7], [7.52, 10.01, 5.94], [2.21, 5.78, 7.88], [2.27, 5.46, 3.0], [6.05, 10.82, 10.5]], "O": [[10.92, 2.75, 9.45], [2.51, 9.43, 6.47], [5.08, 9.02, 7.24], [7.4, 2.97, 4.99], [5.54, 1.03, 9.33], [0.98, 4.58, 3.73], [2.36, 10.13, 9.67], [9.43, 9.51, 1.41], [6.6, 2.88, 7.73], [6.67, 8.44, 1.35], [10.15, 6.87, 2.51], [3.86, 0.74, 7.04], [3.83, 4.65, 3.36], [2.72, 7.42, 8.21], [4.79, 9.61, 10.5], [9.29, 5.09, 5.29], [10.87, 9.62, 7.17], [8.48, 7.55, 10.46], [9.49, 1.27, 7.39], [2.99, 0.26, 1.16], [6.46, 5.59, 6.39], [7.3, 6.22, 3.72], [10.19, 10.65, 9.63], [1.23, 2.68, 6.49], [1.76, 5.13, 9.46], [8.11, 1.89, 10.15], [6.16, 0.52, 1.2], [0.06, 0.77, 1.26], [1.86, 2.9, 0.79], [8.08, 9.84, 7.6], [2.91, 2.46, 8.98], [9.61, 4.15, 7.52], [0.26, 9.7, 3.82], [4.8, 6.81, 4.76], [7.58, 10.09, 10.24], [4.16, 9.93, 4.37], [9.38, 6.72, 8.03], [6.14, 0.11, 5.78], [6.81, 3.42, 2.42], [4.38, 3.02, 5.57], [0.38, 7.89, 9.79], [10.02, 2.28, 4.58], [5.11, 6.14, 1.5], [0.9, 5.85, 6.73], [8.95, 10.35, 4.99], [7.49, 4.43, 9.71], [10.2, 5.45, 10.63], [9.33, 4.09, 2.59], [3.35, 7.72, 10.84], [5.52, 3.02, 0.06], [3.5, 4.86, 7.25], [1.42, 8.95, 1.14], [4.15, 8.93, 1.87], [2.21, 7.13, 3.55], [9.95, 7.43, 5.41], [1.92, 1.72, 3.37], [8.47, 1.26, 2.67], [5.71, 7.13, 9.93], [4.71, 1.72, 2.83], [1.64, 5.58, 1.35], [7.09, 8.45, 5.28]], "W": [[4.1, 10.12, 6.22], [6.74, 2.84, 9.56], [8.63, 2.77, 3.6], [5.16, 7.63, 0.59]], "Zn": [[1.48, 8.99, 8.26], [7.83, 4.19, 6.53], [4.45, 10.78, 2.59], [3.09, 2.84, 7.08], [3.5, 2.76, 3.87], [0.68, 8.13, 2.78], [3.81, 8.1, 3.69], [0.01, 9.64, 0.1], [4.53, 7.85, 8.62], [9.82, 10.75, 2.92], [3.49, 0.68, 9.1], [4.55, 5.0, 5.66], [0.88, 2.94, 4.62], [5.85, 5.04, 2.89], [5.96, 2.0, 6.0], [1.7, 6.69, 10.77], [9.46, 4.18, 9.46], [10.67, 5.18, 1.67], [10.05, 1.38, 10.6]]}}, "density": {"method": "The volume that VASP's r²SCAN+rVV10 gave after the learned potential's quench.", "known_error": "It was 4% from the measured density (root mean square) in 45 oxide glasses and dense films.", "g_per_cm3": 5.19}, "thermal_conductivity": {"method": "Calculated by the harmonic theory of Allen and Feldman, in r²SCAN+rVV10 without spin, by our plane-wave PAW DFT code. That relaxed the cell's atoms again at its volume, to 0.003 eV/Å, and found its force constants by perturbation theory, at 500 eV and Γ. They were interpolated to 4×4×4 wavevectors, with the long-ranged forces of the Born charges. A mode's diffusivity sums its couplings to the others by the heat flux, and we gave that sum's delta function a Gaussian's standard deviation of 0.99 meV, which is four spacings of the lower half of the modes. The modes have Bose–Einstein statistics, and the structure is frozen at every temperature. Anharmonicity, the long free paths of sound waves, any electrons' heat and a film's interfaces are left out.", "known_error": "It usually reads low, and it failed its check on films. For about 55 bulk oxide glasses at room temperature, it gave a median 0.8 of the measured value, and 0.65 to 1.1 for eight in ten. About a quarter of those were measured as diffusivities, which we multiplied by our own heat capacities. For 19 oxide and nitride films the median was 0.8 too, but that range was 0.5 to 1.6, and it predicted the changes between one laboratory's films no better than assuming none. In–Zn and In–Ga–Zn oxides read 0.45 to 0.75, and no oxide of Hf or Zr could be checked. Other temperatures are nearly unchecked, and the cold values can be much lower still, as Si₃N₄'s was at 100 K.", "at_300_k_w_per_m_k": 0.628, "along_x_y_and_z_at_300_k_w_per_m_k": [0.612, 0.658, 0.615], "by_temperature_w_per_m_k": {"100 K": 0.392, "150 K": 0.492, "200 K": 0.555, "250 K": 0.598, "300 K": 0.628, "400 K": 0.667, "500 K": 0.69, "600 K": 0.704}}, "dielectric_response": {"method": "Perturbation theory in r²SCAN+rVV10 by our DFT code, on a shifted 2×2×2 mesh, with the ions' part from the harmonic modes at Γ. One soft mode can dominate that part in a cell.", "known_error": "These weren't themselves checked against measurements. In 356 oxide cells both constants were a median 2% above those of a method in VASP, whose static constant erred by about 25% against measured oxides. That one was 1.6 to 1.8 times too high for five of nine films with much La or Zr, and only 0.4 to 0.6 of the four highest measured constants, those of Nb₂O₅, SrTa₂O₆, LaLuO₃ and a bismuth borate.", "electronic_dielectric_constant": 3.46, "static_dielectric_constant": 13.5, "mean_born_charges_e": {"Ga": 2.8, "Ge": 3.36, "O": -1.86, "W": 4.89, "Zn": 2.23}}, "run_times": ["r²SCAN+rVV10 relaxation, perturbation theory with a field and Allen–Feldman sums in our DFT code (100 atoms): 553 s on 16 vCPUs (AMD EPYC)."]}